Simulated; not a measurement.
{"formula": "Al2AsP", "space_group": "I-42d", "property": "band gap under pressure", "method": {"name": "r²SCAN, from cells of slightly less and more volume with the shape and atoms relaxed, at 0 K", "program": "dft", "known_error": "In our tests of r²SCAN on nine mostly stiff crystals without moments, the gap's dE/d ln V was on average 1.0 eV from the measured one and its dE/dP 7 meV per GPa, though a soft crystal's error per GPa can be many times that."}, "notes": ["The remaining notes are on the crystal's structure and ground state.", "The gap in r²SCAN is typically 20 to 30% too narrow, by our tests."], "structure": {"cell": {"a": 5.577, "c": 11.147}, "sites": [["Al", "8d", 0.2611, 0.25, 0.125], ["As", "4a", 0, 0, 0], ["P", "4b", 0, 0, 0.5]], "relaxed_in": "r²SCAN", "starting_structure": "a calculated one from the Alexandria database"}, "values": {"gap_slope_with_pressure_meV_per_GPa": -18.4, "gap_slope_with_log_volume_eV": 1.53, "least_direct_gap_slope_with_log_volume_eV": 1.53, "hydrostatic_bulk_modulus_GPa": 83.1}, "ground_state": {"method": "r²SCAN", "program": "dft", "energy_above_hull_meV_per_atom": 3, "band_gap_eV": 1.84, "magnetic_order": "none"}, "notes_on_the_results": {"notes": ["With 2% less and more volume (steps of 0.02 in ln V), and the shape and atoms relaxed, the pressure changes by +1.73 and −1.59 GPa, which is a bulk modulus of 83.1 GPa. Each 1% of volume changes a by 0.34% and c by 0.33%.", "The r²SCAN gap changes by −31 meV when squeezed and by +30 meV when stretched, so dE/d ln V is 1.53 eV and dE/dP is −18.4 meV per GPa.", "The gap stays direct, so the least direct gap has nearly the same slope."]}, "run_times": {"this_property": ["r²SCAN relaxation in a fixed cell, 5 runs (8 atoms, 245 k-points, 1 step): 10 to 16 s each on 4 vCPUs, summing to 58 s.", "r²SCAN single point with band energies, 3 runs (8 atoms, 75 k-points): from 7 s (bands at 40 k-points) to 7 s (bands at 37 k-points) on 4 vCPUs (AMD EPYC), summing to 21 s.", "Together these used 5.3 vCPU-minutes."]}}